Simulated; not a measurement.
{"formula": "CaPbSe2", "space_group": "P4/mmm", "property": "refractive index and optical absorption", "method": {"name": "r²SCAN with spin–orbit coupling, by independent particles, with the shift that would give HSE06's gap without the coupling, and without excitons, local fields or phonons", "program": "dft", "known_error": "In our tests it missed 15 measured gaps of compounds of Tl, Pb or Bi by 0.4 eV on average, mostly too low, and eight refractive indices were 4% too high."}, "notes": ["Each transition is smeared by 0.1 eV, which limits how well an onset is placed.", "The remaining notes are on the crystal's structure and ground state.", "The ground state's two gaps alone don't show whether spin–orbit coupling has inverted the bands.", "Without spin–orbit coupling, the gap in r²SCAN+rVV10 of a compound of Pb, Bi or Po can be far wider than the real one, as it is in PbTe and Bi₂Te₃.", "With spin–orbit coupling a gap in r²SCAN+rVV10 is usually too narrow, unless the bands are inverted, so it needn't be nearer the real one than the gap without."], "caution": "Some of these results are doubtful; see the notes after them.", "structure": {"cell": {"a": 4.275, "c": 6.04}, "sites": [["Ca", "1a", 0, 0, 0], ["Pb", "1d", 0.5, 0.5, 0.5], ["Se", "1b", 0, 0, 0.5], ["Se", "1c", 0.5, 0.5, 0]], "relaxed_in": "r²SCAN+rVV10", "starting_structure": "a calculated one from the Materials Project"}, "values": {"refractive_index_at_long_wavelengths": 3.81, "electronic_permittivity": 14.5, "refractive_index_at_589_nm": 3.86, "refractive_index_at_589_nm_by_polarisation": {"across c": 3.81, "along c": 3.96}, "birefringence_at_long_wavelengths": 0.184, "birefringence_at_589_nm": 0.15, "abbe_number": null, "onset_of_direct_absorption_at_1_per_μm_eV": 0.44, "onset_above_band_gap_eV": 0.19, "onset_of_direct_absorption_at_10_per_μm_eV": 1.46, "direct_absorption_at_589_nm_per_μm": 25, "efficiency_of_an_ideal_solar_cell_0.5_μm_thick_by_direct_absorption_percent": 2.9}, "ground_state": {"method": "r²SCAN+rVV10", "program": "dft", "energy_above_hull_meV_per_atom": 16, "magnetic_order": "none"}, "notes_on_the_results": {"notes": ["Every transition is moved up by 0.09 eV, which without the coupling would make the least direct gap 1.02 eV, as in HSE06. The coupling narrows r²SCAN's least direct gap by 0.77 eV, to 0.17 eV, which the shift makes 0.25 eV. It narrows r²SCAN's band gap by 0.77 eV, and the same change turns the 1.02 eV in HSE06 into 0.25 eV.", "The polarisations' onsets lie close together: their spread, from where one reaches 1 per μm to where all do, is 0.04 eV.", "Up to 7 eV, the mean ε₂, smoothed by 0.1 eV, has peaks of 18 at 2.8 eV and 8.5 at 5.4 eV.", "Light of 589 nm lies above the direct gap, so the index there is the real part of a complex one, which we haven't tested and which can change fast with the wavelength. The mean index rises by 0.1069 from 656 to 486 nm, for an Abbe number of 26.7, which doesn't count, since the crystal absorbs at or near those wavelengths.", "Sunlight (AM1.5G) offers 69.0 mA/cm² above the band gap of 0.25 eV, of which a film 500 nm thick on a mirror, with no reflection at its front, absorbs 65.5. With only the radiative loss of a perfect absorber with that gap, a film's efficiency would be 2.9%.", "Without the coupling, by the same functional and shift, absorption would reach 1 per μm at 1.27 eV, which is 0.25 eV above its band gap of 1.02 eV; the spread between polarisations would be 0.28 eV; at 589 nm the absorption would be 13 per μm and the index 4.12; a film's efficiency would be 26.4%."]}, "run_times": {"this_property": ["r²SCAN single point (4 atoms, 96 k-points): 3 s on 4 vCPUs (AMD EPYC 9R45).", "r²SCAN single point (4 atoms, 360 k-points): 6 s on 4 vCPUs (Intel Xeon Platinum 8488C).", "r²SCAN single point with band energies, 2 runs (4 atoms, 96 k-points): 6 s (bands at 19 k-points) and 8 s (bands at 79 k-points) on 4 vCPUs.", "HSE06 single point with band energies (4 atoms, 245 k-points, bands at 5 k-points): 15 s on 16 vCPUs (AMD EPYC).", "r²SCAN+SOC single point with band energies (4 atoms, 96 k-points, with a search for the band edges over many further k-points): 4 s on 16 vCPUs (Intel Xeon).", "r²SCAN+SOC ground state and band symmetries (4 atoms, 144 k-points): 12 s on 16 vCPUs (Intel Xeon).", "r²SCAN+SOC single point with independent-particle optics (4 atoms, 567 k-points, 36,288-point k-mesh for the optics, 108 bands): 6.5 min on 16 vCPUs (Intel Xeon).", "r²SCAN single point with independent-particle optics (4 atoms, 567 k-points, 36,288-point k-mesh for the optics, 54 bands): 44 s on 16 vCPUs (Intel Xeon).", "r²SCAN single point with independent-particle optics (4 atoms, 150 k-points, 75-point k-mesh for the optics, 54 bands, k·p interpolation between the k-points): 27 s on 4 vCPUs (Intel Xeon).", "Together these used 2.1 vCPU-hours."]}}